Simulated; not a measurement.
{"formula": "Ag6AuIn", "space_group": "P-6m2", "property": "Bader charges", "method": {"name": "r²SCAN, with Bader's analysis of the density", "program": "our DFT code", "known_error": "In our tests on over 100 crystals, our DFT code's and VASP's mean charges of an element differed by 0.01 e in the median, and by about 0.3 e at most, in perchlorates, where our DFT code's match a calculation with all the electrons."}, "notes": ["A Bader charge is not an oxidation state: in a salt it's usually smaller, and in an alloy it also counts how the atoms share the space.", "Our own script averages the atoms' charges, and gives any maximum of the density on a bond between two like atoms of a non-metal or metalloid to those atoms.", "Electrons between the atoms, as in an electride, count as an atom's unless the density has a maximum there.", "The values leave out spin–orbit coupling."], "structure": {"cell": {"a": 5.864, "c": 4.781}, "sites": [["Ag", "3j", 0.5016, 0.4984, 0], ["Ag", "3k", 0.8326, 0.1674, 0.5], ["Au", "1a", 0, 0, 0], ["In", "1d", "1/3", "2/3", 0.5]], "relaxed_in": "r²SCAN", "starting_structure": "a calculated one from the Alexandria database"}, "values": {"mean_charges_e": {"Ag": -0.01, "Au": -0.37, "In": 0.44}, "mean_basin_volumes_Å3": {"Ag": 17.3, "Au": 20.4, "In": 18.0}}, "ground_state": {"method": "r²SCAN", "program": "our DFT code", "energy_above_hull_meV_per_atom": 20, "magnetic_order": "none"}, "run_times": {"this_property": ["Our DFT code, r²SCAN single point with Bader charges (8 atoms, 810 k-points): 25 s on 4 vCPUs (AMD EPYC)."]}}